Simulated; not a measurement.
{"formula": "Nb2AlC", "space_group": "P6_3/mmc", "property": "vacancy", "of": {"defect": "C vacancy", "charge": 0}, "method": {"name": "r²SCAN supercell, relaxed in a fixed cell", "program": "dft", "known_error": "In 25 pure metals the vacancy's energy was 0.3 eV from the measured one on average and up to 1.1 eV off; no alloy or metallic compound was checked, and of magnetic compounds only two oxides, whose O vacancies were 0.3 and 0.9 eV too high."}, "notes": ["It is in a supercell of 72 atoms that repeats every 9.3 Å.", "In the compound the chemical potential of C is at most its element's, and wherever it is lower, the vacancy costs less by as much."], "structure": {"cell": {"a": 3.104, "c": 13.954}, "sites": [["Nb", "4f", "1/3", "2/3", 0.5894], ["Al", "2c", "1/3", "2/3", 0.25], ["C", "2a", 0, 0, 0]], "relaxed_in": "r²SCAN", "starting_structure": "a calculated one from the Materials Project"}, "values": {"formation_energy_with_its_atom_put_in_its_element_eV": 2.47, "the_same_with_no_atom_moved_eV": 2.57, "element_as": "graphite (space group P6_3/mmc)", "change_of_net_moment_muB": 0.0}, "ground_state": {"method": "r²SCAN", "program": "dft", "energy_above_hull_meV_per_atom": 1, "magnetic_order": "none"}, "notes_on_the_results": {"notes": ["Relaxing moves the nearest atoms: 6 Nb by under 0.01 Å on average.", "A learned potential (PET-OMat) gave DFT its first guess, and found no other low minimum by pushing the atoms around this vacancy."]}, "run_times": {"this_property": ["The learned potential PET-OMat, relaxations of a supercell with a vacancy (71 atoms, 1 defect position): 28 s on 16 vCPUs (Intel Xeon).", "r²SCAN relaxation in a fixed cell, 2 runs (18 k-points): 23 s (71 atoms, 5 steps) and 23 s (72 atoms, 4 steps) on 16 vCPUs (AMD EPYC).", "r²SCAN single point, 4 runs (71 atoms): from 18 s (18 k-points) to 62 s (245 k-points) on 16 vCPUs (AMD EPYC), summing to 2.5 min.", "r²SCAN single point, 2 runs (8 atoms): 4 s (162 k-points) and 12 s (2,205 k-points) on 4 vCPUs (AMD EPYC).", "Together these used 60 vCPU-minutes.", "Its runs, timed or not, include those on the perfect crystal, but not any shared ones behind its element's energy."]}}